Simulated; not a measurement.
{"formula": "MoCrNiIr", "space_group": "Pmmm", "property": "electric field gradients and quadrupole couplings", "method": {"name": "r²SCAN", "program": "our DFT code", "known_error": "These runs use our DFT code's usual PAW data, as the ground state did."}, "notes": ["The gradients are for atoms at rest. Vzz is the tensor's principal value of largest size. A coupling is the size of eQVzz/h, for the isotope's tabulated quadrupole moment Q (Stone, IAEA, INDC(NDS)-0833, 2021).", "Spin–orbit coupling is left out, which can move the gradients at and beside Ir. In our tests it moved some heavy elements' by next to nothing, and Bi's in Bi₂Se₃ by over half.", "The gradients are those of the magnetic state, whose order, uneven filling of the orbitals or slight distortion can give a site a gradient or an asymmetry that the structure's symmetry forbids. Where it makes a site's atoms differ, the largest is given. An NQR line leaves out the hyperfine field of that order, which would split it.", "The remaining notes are on the crystal's structure and ground state.", "r²SCAN puts the magnetic metals Cr, Fe and Co too low in energy beside many of their compounds, so one that has been made can seem unstable, most of all where that element is among its competing phases.", "r²SCAN can give a metal moments that are too large, or that the real one lacks, and can choose the wrong order."], "caution": "Some of these results are doubtful; see the notes after them.", "structure": {"cell": {"a": 3.697, "b": 3.705, "c": 3.826}, "sites": [["Mo", "1a", 0, 0, 0], ["Cr", "1f", 0.5, 0.5, 0], ["Ni", "1d", 0.5, 0, 0.5], ["Ir", "1g", 0, 0.5, 0.5]], "relaxed_in": "r²SCAN", "starting_structure": "a calculated one from the Alexandria database"}, "values": {"sites": {"Mo": {"Vzz_1e21_V_per_m2": 2.32, "asymmetry": 0.06, "isotope": "95Mo", "quadrupole_coupling_size_MHz": 1.23, "highest_NQR_line_MHz": 0.37}, "Cr": {"Vzz_1e21_V_per_m2": -2.43, "asymmetry": 0.29, "isotope": "53Cr", "quadrupole_coupling_size_MHz": 8.81, "highest_NQR_line_MHz": 4.46}, "Ni": {"Vzz_1e21_V_per_m2": 1.21, "asymmetry": 0.3, "isotope": "61Ni", "quadrupole_coupling_size_MHz": 4.76, "highest_NQR_line_MHz": 2.41}, "Ir": {"Vzz_1e21_V_per_m2": -6.23, "asymmetry": 0.08, "Vzz_axis": "along c", "isotope": "191Ir", "quadrupole_coupling_size_MHz": 123, "highest_NQR_line_MHz": 61.5}}}, "ground_state": {"method": "r²SCAN", "program": "our DFT code", "energy_above_hull_meV_per_atom": 79, "magnetic_order": "ferrimagnetic"}, "notes_on_the_results": {"notes": ["By Löwdin's projections in our DFT code, Ir's d orbitals hold 7.92 electrons, and dxy + dx²−y² − (dxz + dyz)/2 − dz² is +0.04, with z along the axis of Vzz. These counts move charge from anions to cations, so they compare only between sites with like neighbours, and to about 0.03 electron. A positive imbalance makes Vzz more positive, but uneven p orbitals, which aren't counted, often outweigh it.", "The gradient at Ir is less sure than the known error says.", "The gradient at Ni is less sure than the known error says. In our repeats of gradients over 0.3 × 10²¹ V/m² that passed our other checks, our DFT code's and VASP's sizes differed by over a quarter at 17 of 48 sites of Ni, against 4% of the sites of most other elements.", "At Mo, Cr and Ni, a coarser mesh of k-points may change the gradient by up to a quarter, or by 0.04 × 10²¹ V/m² where it is small."]}, "run_times": {"this_property": ["Our DFT code, r²SCAN single point with electric field gradients (4 atoms, 19,404 k-points, spin-polarised): 3.0 min on 16 vCPUs (Intel Xeon).", "Our DFT code, r²SCAN single point with electric field gradients on a coarser k-mesh as a check (4 atoms, 7,514 k-points, spin-polarised): 88 s on 16 vCPUs (Intel Xeon).", "Our DFT code, r²SCAN single point (4 atoms, 4,056 k-points, spin-polarised): 35 s on 16 vCPUs (AMD EPYC).", "Together these used 81 vCPU-minutes."]}}